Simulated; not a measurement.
{"formula": "Ba4AsPCl2", "space_group": "P2/m", "property": "refractive index and optical absorption", "method": {"name": "r²SCAN+rVV10 by independent particles, moved to HSE06's gap, without excitons, local fields, phonons or spin–orbit coupling", "program": "dft", "known_error": "In our tests on 54 crystals with direct gaps over 1.2 eV, it missed the refractive index measured below the gap by 3% on average, while Abbe numbers were about a quarter too high, and absorption near the edge was often only half the measured."}, "notes": ["The onsets share the error of HSE06's gap. In our tests on 150 semiconductors to which it gave 1 to 4 eV, HSE06 missed the measured gap by 0.3 eV on average, and was up to about 1 eV too narrow in ionic ones.", "The remaining notes are on the crystal's structure and ground state.", "The gap in r²SCAN+rVV10 is typically 20 to 30% too narrow, by our tests."], "values": {"refractive_index_at_long_wavelengths": 2.35, "electronic_permittivity": 5.52, "refractive_index_at_589_nm": 2.69, "refractive_index_at_589_nm_by_polarisation": {"along b": 2.68, "along a": 2.68, "perpendicular to the ab plane": 2.7}, "birefringence_at_long_wavelengths": 0.015, "birefringence_at_589_nm": 0.017, "abbe_number": null, "onset_of_direct_absorption_at_1_per_μm_eV": 1.76, "onset_above_band_gap_eV": 0.05, "onset_of_direct_absorption_at_10_per_μm_eV": 2.46, "direct_absorption_at_589_nm_per_μm": 7.6, "efficiency_of_an_ideal_solar_cell_0.5_μm_thick_by_direct_absorption_percent": 27.1}, "structure": {"cell": {"a": 8.116, "b": 4.685, "c": 7.911, "beta": 110}, "sites": [["Ba", "2m", 0.2603, 0, 0.7716], ["Ba", "2n", 0.2466, 0.5, 0.2298], ["As", "1a", 0, 0, 0], ["P", "1e", 0.5, 0.5, 0], ["Cl", "1f", 0, 0.5, 0.5], ["Cl", "1g", 0.5, 0, 0.5]], "relaxed_in": "r²SCAN+rVV10", "starting_structure": "a calculated one from the Alexandria database"}, "ground_state": {"method": "r²SCAN+rVV10", "program": "dft", "energy_above_hull_meV_per_atom": 1, "magnetic_order": "none"}, "notes_on_the_results": {"notes": ["Every transition is moved up by 0.45 eV, which makes the least direct gap 1.71 eV, as in HSE06. That is also its band gap.", "The transition across r²SCAN+rVV10's least direct gap, at Γ, is weak: its Kane energy 2|p|²/m is 0.34 eV, as a mean over polarisations. The first transition at that point whose mean Kane energy is 1 eV or more lies 0.98 eV higher.", "Some polarisation reaches 1 per μm at 1.73 eV, and at 1.88 eV all of them do, a spread of 0.15 eV. The first polarisation lies along b and the last perpendicular to the ab plane, 90° apart.", "Up to 9 eV, the mean ε₂, smoothed by 0.1 eV, has 5 peaks, of which the lowest in energy and the most prominent are 4.1 at 2.9 eV, 4.5 at 4.0 eV, 5.7 at 5.7 eV and 5.6 at 6.7 eV.", "Light of 589 nm lies above the direct gap, so the index there is the real part of a complex one, which we haven't tested and which can change fast with the wavelength. The mean index doesn't rise from 656 nm to 486, where it is 2.78 and 2.72, so it has no Abbe number.", "Sunlight (AM1.5G) offers 22.2 mA/cm² above the band gap of 1.71 eV, of which a film 500 nm thick on a mirror, with no reflection at its front, absorbs 20.9. With only the radiative loss of a perfect absorber with that gap, a film's efficiency would be 27.1%."]}, "run_times": {"this_property": ["HSE06 single point with band energies (8 atoms, 54 k-points, bands at 7 k-points): 26 s on 16 vCPUs (Intel Xeon).", "r²SCAN+rVV10 single point with independent-particle optics (8 atoms, 54 k-points, 106 bands, k·p interpolation between the k-points): 50 s on 4 vCPUs (Intel Xeon).", "r²SCAN+rVV10 single point with independent-particle optics (8 atoms, 54 k-points, 1 k-point for the optics, 34 empty bands): 37 s on 4 vCPUs (Intel Xeon).", "Together these used 13 vCPU-minutes."]}}